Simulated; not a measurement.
{"step": "Zr(CH2)(CH3)* → Zr(CH3)* + CH2*", "face": "ZrSi₂(021)", "about": "Part of a network of reactions for the thermal atomic layer deposition of ZrSi2 on itself. The slab was cut from the crystal at rev-vdW-DF2's lattice (a = 3.698, b = 14.789, c = 3.674 Å), and is 8.9 Å thick, with its lowest 56% of atoms held and Si outermost. In rev-vdW-DF2 it had the lowest surface energy, by only 2.8%, of 36 endings of 9 low-index faces that aren't polar, each in its smallest cell, at chemical potentials midway between those of the film's equilibria with its two neighbouring solids. In rev-vdW-DF2's tests of this slab with Cl, CO and an adatom, a finer k-mesh than the energies' moved an energy of adsorption by up to 0.02 eV (1.3%), a wider cell (where the site was the same) by 0.03 eV (2.3%), and more held layers by 0.10 eV (7.1%), where the percentages are of those energies' mean size. By rev-vdW-DF2's static energies this ending would take up more Si even at the film's Si-poor limit, so a lone fragment here binds to a face that would probably be partly covered.", "method": "Plane-wave PAW DFT in our DFT code. rev-vdW-DF2 made the structures and vibrations, from starts that learned potentials proposed, and r²SCAN+rVV10, optB88-vdW and RPBE are single points on those structures. optB88-vdW is close kin to rev-vdW-DF2, so their agreement shows little, and RPBE has no dispersion, so it binds large fragments too weakly. A star marks what is adsorbed. Each fragment is alone in its cell on a clean face, where a film that grows is crowded and rough. Energies are electronic, with no zero-point energy unless they say so. The slab is Zr18Si36, with its lowest 30 atoms held, in a cell of 0.92 nm² by 25 Å, with a dipole correction. Its k-mesh is 2×2 shifted for structures and 3×3 for energies, which are extrapolated from a Gaussian smearing of 0.2 eV. Each energy had a search for lower electronic states. rev-vdW-DF2's also tested for a magnet, and the other methods have spin only where it found one. Wavenumbers are with the slab held still, so by the reduced mass the stretch of a bond to one of its atoms is too low, by up to about half where that atom is much the lighter. Reactants and products are each at their lowest found, and apart, from runs that aren't among those timed here. Atoms count as bonded within 1.22 times the sum of their covalent radii plus 0.1 Å, and hollows of different stacking aren't told apart.", "search": "The learned potential PET-MAD began 18 scans and 40 guesses with the bonds half made, and refined the lowest, which it also tried at 24 other places. Another learned potential climbed from 32 copies of the lowest tops. DFT tried 4 of the lowest paths, and a lower one may exist. Moves between sites and conformers are taken to be faster than the step. One calculator jumped between all these structures, which is the likely cause of any warning on its trajectory's energy.", "known_errors": ["Against 15 barriers of small molecules on Ru, Rh, Ir and NiAl, derived from measurements (three are those of functionals that match molecular beams, one of them RPBE), the mean absolute error was 0.41 eV (46% of the mean size) in rev-vdW-DF2, 0.50 (55%) in r²SCAN+rVV10, 0.35 (39%) in optB88-vdW and 0.16 (18%) in RPBE. On average rev-vdW-DF2 put the 7 from the gas 0.56 eV (77%) too low, the 5 splittings on the surface 0.29 eV (31%) too low and the 3 recombinations 0.28 eV (22%) too high. In rev-vdW-DF2, 29 differences between them of over 0.2 eV (0.87 on average) were 58% off, and 86% had the right sign. So rev-vdW-DF2 missed our pass mark (0.2 eV and 25%, with differences under 50% off and 85% right in sign). RPBE met it. Trends between faces are barely tested. No measured case had a halogen, a precursor or a large ligand, or was on Mo or a silicide.", "In all 26 whole reactions that were checked against tabulated enthalpies (of metal halides, carbonyls and RuO₄), all four methods put the way from the gaseous precursor to the film too far uphill, by a mean 1.6 to 1.9 eV a molecule (47% to 57% of the mean size). Their spread doesn't show this error, and how it's shared among the steps is unknown.", "A random 162 steps were searched again on PET-MAD alone, about three times as hard and from another seed. In rev-vdW-DF2 its top was over 0.1 eV lower (about 14% of a typical barrier) in 24, and that much higher in 11. Only 10 of the lower ones were converged saddles that lead to the products, and those were at most 0.5 eV lower.", "As a test of the program alone, VASP made r²SCAN+rVV10 single points on the same structures for 1099 steps of smaller fragments without spin. Its barriers differed from our DFT code's by a mean 0.004 eV (0.6% of their mean size), and by at most 0.03."], "outcome": "The top is a saddle that was converged on DFT's forces, with a negative curvature along its mode. DFT relaxations from its two sides gave the structures before and after it. Those could stop at 0.05 eV/Å, so either may be a shelf and no true minimum.", "top_above_the_reactants_eV": {"rev-vdW-DF2": 1.14, "r²SCAN+rVV10": 1.26, "optB88-vdW": 1.12, "RPBE": 1.0, "range": "0.26 eV, 23% of their mean size (0.14 eV without RPBE)"}, "reaction_energy_eV": {"rev-vdW-DF2": 0.32, "r²SCAN+rVV10": 0.35, "optB88-vdW": 0.26, "RPBE": 0.2, "range": "0.15 eV, 53% of their mean size (0.09 eV without RPBE)", "signs": "agree"}, "rates": {"about": "By transition-state theory, at kT/h over the highest in free energy of the top and the two sides, with no tunnelling, diffusion or count of equivalent paths. Where two fragments meet, a constant is per site, and is to be multiplied by both coverages. The adsorbate's atoms vibrate harmonically on a rigid slab, with imaginary modes and those under 50 cm⁻¹ raised to that, which understates the entropy of what is loosely bound.", "°C": [200, 300, 400], "forward": {"rev-vdW-DF2_zero_point_change_to_the_top_eV": 0.03, "rev-vdW-DF2_prefactor_over_the_top_at_300_°C_per_s": "5.9e+12", "log10_rate_constant_per_s": {"rev-vdW-DF2": [0.3, 2.5, 4.0], "r²SCAN+rVV10": [-0.9, 1.5, 3.2], "optB88-vdW": [0.6, 2.7, 4.2], "RPBE": [1.8, 3.7, 5.1], "range": [2.7, 2.2, 1.9], "range_without_RPBE": [1.5, 1.2, 1.0]}}, "backward": {"rev-vdW-DF2_zero_point_change_to_the_top_eV": 0.01, "rev-vdW-DF2_prefactor_over_the_top_at_300_°C_per_s": "2.6e+12", "log10_rate_constant_per_s": {"rev-vdW-DF2": [3.5, 5.1, 6.1], "r²SCAN+rVV10": [2.6, 4.3, 5.5], "optB88-vdW": [3.2, 4.8, 6.0], "RPBE": [3.7, 5.2, 6.3], "range": [1.1, 0.9, 0.8], "range_without_RPBE": [0.9, 0.8, 0.6]}}}, "in_rev-vdW-DF2": {"apart": {"Zr(CH2)(CH3)*": "Zr to 3 Si and 3 Zr; C to 1 Si and 2 Zr; H to 1 Zr", "Zr(CH3)*": "Zr to 4 Si and 2 Zr", "CH2*": "C to 1 Si and 1 Zr"}, "along_the_path": {"before": {"eV_against_the_top_on_the_structures_mesh": -0.23, "parting_Zr1–C2_Å": 2.38, "bonded": "Zr to 3 Si and 1 Zr; C to 1 Si and 1 Zr"}, "top": {"eV_against_the_top_on_the_structures_mesh": 0.0, "parting_Zr1–C2_Å": 3.19, "bonded": "Zr to 3 Si and 3 Zr; C to 1 Si and 1 Zr"}, "after": {"eV_against_the_top_on_the_structures_mesh": -0.07, "parting_Zr1–C2_Å": 3.82, "bonded": "Zr to 4 Si and 3 Zr; C to 1 Si and 1 Zr"}}, "at_the_top": {"bonds_to_the_slab_Å": {"Zr1–Si(s)": [2.58, 2.6, 2.88], "Zr1–Zr(s)": [3.34, 3.4, 3.45], "C2–Si(s)": [1.93], "C2–Zr(s)": [2.43]}, "own_bonds_Å": {"C2–H3": 1.1, "C2–H4": 1.1, "Zr1–C5": 2.23, "C5–H6": 1.11, "C5–H7": 1.11, "C5–H8": 1.1}, "bader_charge_e": -0.1, "bader_charges_e": {"Zr1": 1.51, "C2": -1.07, "H3": 0.01, "H4": -0.0, "C5": -0.53, "H6": -0.01, "H7": -0.0, "H8": 0.0}, "work_function_eV": {"clean": 4.95, "with_it": 4.72}, "d_band_centre_of_the_bonded_atoms_when_clean_eV": 1.3, "largest_move_of_a_slab_atom_Å": 0.29, "wavenumbers_cm-1": "38i 31i 55 80 154 179 219 306 338 348 474 482 622 794 797 1098 1324 1356 1359 2886 2900 2957 2977 2979", "structure_Å": "Zr1 0.00 0.00 0.89; C2 2.15 -2.35 1.07; H3 2.91 -2.04 1.80; H4 1.20 -2.59 1.59; C5 -0.24 0.07 3.10; H6 -0.24 1.13 3.44; H7 -1.22 -0.36 3.39; H8 0.54 -0.46 3.67; Si(s) 0.06 0.08 -1.98; Zr(s) 2.35 -1.44 -1.18; Zr(s) -2.60 -0.43 -1.15; Zr(s) -0.50 2.74 -1.06; Si(s) -0.45 -2.12 -0.52; Si(s) 1.85 1.27 -0.42; Si(s) 2.82 -3.91 0.17"}}, "run_times": ["a search for a fragment's poses with the learned potential PET-MAD (62 atoms): 443 s on 16 vCPUs (AMD EPYC).", "a search for a step's saddles with the learned potential PET-MAD (62 atoms): 638 s on 16 vCPUs (AMD EPYC).", "rev-vdW-DF2 search for a saddle and its ends in our DFT code, with the learned potential PET-MAD choosing the steps, 2 runs (62 atoms): 204 to 357 s each on 16 vCPUs (AMD EPYC, Intel Xeon).", "rev-vdW-DF2 relaxation of a slab in our DFT code (54 atoms): 18 s on 16 vCPUs (AMD EPYC).", "rev-vdW-DF2 single point on a slab in our DFT code, with a search for lower electronic states, 3 runs (54 to 62 atoms): 11 to 155 s each on 16 vCPUs (AMD EPYC, Intel Xeon).", "r²SCAN+rVV10 single point on a slab in our DFT code, with a search for lower electronic states, 2 runs (54 to 62 atoms): 62 to 105 s each on 16 vCPUs (AMD EPYC, Intel Xeon).", "optB88-vdW single point on a slab in our DFT code, with a search for lower electronic states, 2 runs (54 to 62 atoms): 50 to 69 s each on 16 vCPUs (AMD EPYC, Intel Xeon).", "RPBE single point on a slab in our DFT code, with a search for lower electronic states, 2 runs (54 to 62 atoms): 16 to 21 s each on 16 vCPUs (AMD EPYC, Intel Xeon).", "searches for saddles and their ends with a learned potential, and not DFT (62 atoms): 19 s on one shared H100.", "rev-vdW-DF2 force constants of an adsorbate by finite differences in our DFT code, 2 runs (62 atoms): 164 to 582 s each on 16 vCPUs (AMD EPYC, Intel Xeon)."]}